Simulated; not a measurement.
{"material": "amorphous Fe₆₁B₃₄W₅", "nominal_atomic_percent": {"B": 34.0, "Fe": 61.0, "W": 5.0}, "how_its_cells_were_made": "The learned potential PET-OMat-S 1.0 cooled 4 melts of about 100 atoms (starting temperature 2500 to 2700 K) at 68 to 76 K/ps, with its pressure corrected to DFT's, to 45% of their starting temperature, and then to 300 K in a few ps. VASP, in r²SCAN at one k-point, with collinear spin from a ferromagnetic start, then relaxed each glass's atoms and volume at 0 K. So fast a quench leaves more disorder than a real glass has, and the composition may really crystallise or unmix.", "cell": "Number 3 of 4. One cell's values scatter about the glass's.", "atoms_in_the_cell": {"B": 34, "Fe": 61, "W": 5}, "structure": {"method": "A learned potential's quench, relaxed in r²SCAN by VASP.", "cubic_cell_side_angstrom": 9.906, "positions_angstrom": {"B": [[4.62, 6.2, 8.31], [1.3, 3.4, 1.65], [6.52, 7.91, 4.1], [4.31, 0.54, 5.04], [9.31, 7.63, 6.19], [9.16, 5.8, 8.74], [3.36, 0.2, 7.99], [1.77, 8.7, 1.34], [6.7, 4.14, 9.89], [8.42, 0.77, 3.63], [6.55, 8.39, 6.01], [6.47, 8.74, 7.95], [9.36, 9.71, 0.77], [9.74, 2.9, 0.84], [3.07, 1.26, 9.61], [7.88, 4.71, 4.13], [8.02, 1.53, 5.25], [9.38, 7.61, 3.06], [3.82, 6.49, 2.31], [4.62, 1.71, 0.46], [0.92, 4.84, 5.14], [0.69, 4.96, 8.38], [6.39, 4.62, 3.14], [2.77, 7.69, 5.49], [7.05, 7.53, 1.08], [9.51, 8.91, 9.1], [3.03, 4.5, 6.11], [1.4, 1.91, 5.58], [7.55, 1.96, 7.81], [5.68, 7.3, 7.22], [3.08, 3.36, 7.75], [6.39, 0.64, 8.15], [4.44, 9.81, 3.38], [6.46, 3.32, 8.21]], "Fe": [[5.92, 1.87, 6.09], [6.73, 5.47, 8.08], [2.52, 9.72, 5.99], [2.38, 0.88, 3.76], [3.47, 0.1, 1.48], [8.07, 4.01, 1.85], [4.87, 4.23, 7.25], [2.58, 5.05, 1.24], [5.86, 0.7, 1.92], [0.28, 9.49, 2.69], [4.45, 3.91, 9.7], [0.92, 8.2, 4.62], [0.32, 4.7, 2.98], [5.25, 6.29, 3.8], [1.84, 1.51, 7.76], [3.15, 2.55, 1.67], [7.6, 6.49, 2.88], [9.38, 6.21, 4.57], [4.17, 6.23, 6.22], [9.1, 5.15, 6.68], [1.19, 1.16, 0.95], [7.78, 9.01, 2.36], [5.38, 8.2, 2.2], [3.32, 7.98, 7.68], [9.23, 7.67, 0.91], [5.82, 3.09, 1.68], [0.07, 0.53, 5.08], [1.11, 7.11, 9.28], [7.16, 2.63, 3.74], [0.23, 2.14, 2.98], [9.5, 2.08, 6.88], [2.95, 8.33, 3.15], [8.29, 1.47, 1.55], [5.67, 5.67, 1.26], [1.94, 9.38, 9.28], [7.35, 3.71, 6.23], [8.37, 8.6, 4.61], [6.93, 6.3, 5.61], [5.86, 7.43, 9.35], [8.38, 7.49, 8.07], [4.64, 8.29, 4.97], [3.46, 2.29, 5.94], [4.2, 4.38, 2.76], [1.27, 3.72, 6.81], [4.57, 1.95, 8.23], [7.38, 9.34, 9.83], [9.4, 1.11, 9.09], [0.26, 5.1, 0.62], [5.04, 4.12, 4.94], [9.41, 3.34, 4.86], [7.82, 5.88, 0.29], [1.22, 6.89, 2.2], [2.77, 5.33, 8.42], [6.4, 0.12, 4.41], [4.99, 9.73, 6.83], [4.64, 2.02, 3.67], [6.59, 1.92, 9.73], [1.65, 3.21, 9.42], [0.6, 9.08, 7.31], [2.23, 3.37, 4.11], [4.86, 9.66, 9.43]], "W": [[8.67, 3.62, 8.89], [8.06, 9.86, 6.87], [3.46, 7.4, 0.37], [1.32, 6.52, 6.65], [2.6, 5.91, 4.15]]}}, "density": {"method": "The volume that VASP's r²SCAN gave after the learned potential's quench.", "known_error": "Against 31 measured amorphous metals it was 3% high on average, and its root-mean-square error in a change was 9%.", "g_per_cm3": 8.02}}